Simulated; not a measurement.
{"formula": "Rb3SbS3", "space_group": "P2_13", "property": "dielectric response", "method": {"name": "r²SCAN perturbation theory for the field, and r²SCAN+rVV10 finite displacements for the vibrations, at 0 K", "program": "dft", "known_error": "In our tests against measurements, in r²SCAN, electronic permittivities of main-group and closed-shell compounds were typically 4% too high (65 crystals), and static ones under 20 were 4% off (85, mostly measured at room temperature)."}, "notes": ["The indices and the reflectance, at normal incidence, hold well below the gap and above the vibrations, and the polarisability is by Clausius and Mossotti's relation.", "Tensors have x along a and y in the plane of a and b, and a Born tensor is that of the atom at its site's listed position, with a row for each direction of the field. An element's sites are numbered in the structure's order.", "The listed frequencies are harmonic, at Γ and transverse, with each degenerate set given once. Stability away from Γ wasn't calculated.", "The static permittivity is for a cell that keeps its shape, so it leaves out any part from a piezoelectric strain.", "The values leave out spin–orbit coupling.", "The remaining notes are on the crystal's structure and ground state.", "The gap in r²SCAN+rVV10 is typically 20 to 30% too narrow, by our tests."], "values": {"static_permittivity": 7.54, "electronic_permittivity": 3.54, "ionic_permittivity": 4.0, "refractive_index": 1.88, "principal_refractive_indices": [1.881, 1.881, 1.881], "birefringence": 0.0, "reflectance_below_the_gap": 0.094, "electronic_polarisability_Å3_per_formula_unit": 25.5, "static_permittivity_tensor": [[7.54, 0, 0], [0, 7.54, 0], [0, 0, 7.54]], "electronic_permittivity_tensor": [[3.54, 0, 0], [0, 3.54, 0], [0, 0, 3.54]], "born_charges_e": [{"site": "Rb1", "mean": 1.09, "tensor": [[1.09, 0.2, 0.07], [0.07, 1.09, 0.2], [0.2, 0.07, 1.09]]}, {"site": "Rb2", "mean": 1.08, "tensor": [[1.08, -0.18, -0.16], [-0.16, 1.08, -0.18], [-0.18, -0.16, 1.08]]}, {"site": "Rb3", "mean": 1.35, "tensor": [[1.35, 0.09, -0.05], [-0.05, 1.35, 0.09], [0.09, -0.05, 1.35]]}, {"site": "Sb", "mean": 1.73, "tensor": [[1.73, -0.47, -0.41], [-0.41, 1.73, -0.47], [-0.47, -0.41, 1.73]]}, {"site": "S", "mean": -1.75, "tensor": [[-2.57, -0.08, 0.26], [0.14, -1.26, -0.04], [0.66, 0.01, -1.43]]}], "infrared_active_frequencies_cm-1": [43, 46, 51, 53, 59, 64, 71, 78, 85, 95, 109, 132, 133, 142, 191, 197, 202, 304, 307, 342], "permittivity_that_each_adds": [0.47, 0.3, 0.1, 0.03, 0.77, 0.01, 0.38, 0.01, 0.29, 0.01, 0.16, 0.46, 0.01, 0.0, 0.32, 0.0, 0.13, 0.49, 0.05, 0.01], "other_optical_frequencies_cm-1": [37, 41, 51, 56, 56, 60, 97, 106, 128, 149, 190, 199, 298, 334], "highest_polar_longitudinal_frequency_cm-1": 343}, "structure": {"cell": {"a": 9.769}, "sites": [["Rb", "4a", 0.0601, 0.0601, 0.0601], ["Rb", "4a", 0.5656, 0.5656, 0.5656], ["Rb", "4a", 0.8216, 0.8216, 0.8216], ["Sb", "4a", 0.2789, 0.2789, 0.2789], ["S", "12b", 0.0406, 0.2553, 0.3483]], "relaxed_in": "r²SCAN+rVV10", "starting_structure": "a calculated one from the Materials Project"}, "ground_state": {"method": "r²SCAN+rVV10", "program": "dft", "energy_above_hull_meV_per_atom": 0, "magnetic_order": "none"}, "notes_on_the_results": {"notes": ["Of the 4.00 that the ions add to the mean permittivity, 0.77 comes from the vibration at 59 cm⁻¹ (kinetic energy 93% Rb), 0.49 from that at 304 cm⁻¹ (77% S and 23% Sb) and 0.47 from that at 43 cm⁻¹ (80% Rb and 12% S). The polar vibrations' mean frequency, weighted by what each adds and taken over inverse squares, is 69 cm⁻¹.", "The lowest optical vibration's kinetic energy is 43% Sb, 37% Rb and 20% S, and the highest one's 86% S and 14% Sb."]}, "run_times": {"this_property": ["r²SCAN+rVV10 finite-difference Γ-point phonons with their ground state (28 atoms, 3×3×3 k-mesh): 2.6 min on 16 vCPUs (AMD EPYC).", "r²SCAN DFPT permittivity and Born charges with their ground state (28 atoms, 3×3×3 k-mesh, further k-points of its own for the field's response): 28 s on 16 vCPUs (AMD EPYC).", "Together these used 49 vCPU-minutes."]}}